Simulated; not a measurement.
{"material": "amorphous Ti₀.₈Ga₀.₂O₁.₆₃N₀.₁₈ on 4H-SiC", "family": "amorphous insulators on GaN and silicon carbide", "design": {"channel": "4H-SiC", "host": "Ti", "guest": "Ga", "share": 0.2, "nitrogen": 0.1}, "what": "one periodic stack of amorphous Ti₀.₈Ga₀.₂O₁.₆₃N₀.₁₈ and 4H-SiC(0001), with two interfaces", "formula": "Ga7Ti28C120H24N7O68Si120", "method": "Quenched from the melt with the learned potential PET-MAD, and partly relaxed in r²SCAN with the channel's inner planes held. The barriers use this stack's line-up, HSE06 edges for the channel, and dielectric-dependent PBE0 edges for the vibrating glass. The channel is two mirrored halves, whose backs are capped with hydrogen and face each other across a gap.", "check_against_measurements": {"summary": "Barriers for holes were compared with 18 photoemission values from three groups, mostly of simple oxides on GaN. A change of insulator within one group's values was 0.63 eV off, against 1.03 eV for predicting no change, but among the metal oxides alone it was hardly better than predicting no change. Barriers for electrons failed the same check (1.6 eV off, no better than no change), and oxynitrides, the interface's own dipole and the other properties are unchecked.", "properties": {"barrier for holes": {"bar": "missed, with an error in a change of 0.63 eV, where 0.5 was allowed and predicting no change gives 1.03", "least_change_taken_as_resolved": "0.65 eV"}}, "failed": {"barrier for electrons": "an error in a change of 1.63 eV, against a bar of 0.50 and 1.60 for predicting no change"}}, "known_limit": "Against 12 measured cases on GaN and SiC, ten of this method's conduction edges were within about 0.8 eV, as often high as low. MgO's was about 3 eV too low, and that of an oxide of Al and Ti 1.5 eV too high. So a change in the barrier for electrons between insulators was no better than predicting none.", "caveats": ["By our own rule, a cell is partly crystallised if its cations' strongest Bragg peak is over half a perfect crystal's. Glassy ones have 0.15 to 0.4 of it, and some lie between.", "The hybrid's gaps of these glasses can miss those of real films by about 2 eV either way. Silica's is 9.9 eV against a measured 8.9 (Afanas'ev and Stesmans, 2000), and MgO's barriers on GaN are 2.3 eV for holes and 0.1 for electrons, against a measured 1.2 and 2.8 (Supardan and colleagues, 2019)."], "quench_ps": 13.8, "partly_crystallised": false, "strongest_bragg_peak_of_the_cations": 0.36, "barriers_ev": {"electrons": -0.454, "holes": 1.617}, "r2scan_gap_at_one_k_point_ev": 1.61, "largest_force_left_ev_angstrom": 0.07, "structure_from_learned_potential": {"lattice_angstrom": [[9.228, 5.328, 0.0], [-9.228, 5.328, 0.0], [0.0, 0.0, 42.754]], "sites_fractional": [["Si", 0.9957, 0.5022, 0.6396], ["Si", 0.1614, 0.8292, 0.6411], ["Si", 0.0042, 0.0032, 0.6428], ["Si", 0.1682, 0.337, 0.6415], ["Si", 0.3325, 0.669, 0.6398], ["Si", 0.3362, 0.1757, 0.6419], ["Si", 0.5036, 0.508, 0.6411], ["Si", 0.6604, 0.8372, 0.6412], ["Si", 0.4987, 0.0028, 0.6413], ["Si", 0.6631, 0.3335, 0.6425], ["Si", 0.8304, 0.6718, 0.641], ["Si", 0.8348, 0.1735, 0.6426], ["C", 0.1647, 0.6668, 0.6258], ["C", 0.3304, 0.0023, 0.6282], ["C", 0.1675, 0.1694, 0.6266], ["C", 0.3344, 0.5037, 0.626], ["C", 0.4973, 0.8375, 0.6255], ["C", 0.5015, 0.3384, 0.6263], ["C", 0.6666, 0.6739, 0.6258], ["C", 0.8341, 0.0036, 0.629], ["C", 0.6658, 0.1681, 0.6268], ["C", 0.8285, 0.5022, 0.6266], ["C", 0.9992, 0.8353, 0.6264], ["C", 0.0006, 0.3369, 0.6265], ["Si", 0.1662, 0.6665, 0.5818], ["Si", 0.3327, 0.0007, 0.5828], ["Si", 0.167, 0.167, 0.5826], ["Si", 0.3335, 0.5004, 0.5822], ["Si", 0.4999, 0.8341, 0.5818], ["Si", 0.5003, 0.3342, 0.5824], ["Si", 0.6666, 0.6679, 0.5821], ["Si", 0.8336, 0.0007, 0.5832], ["Si", 0.6665, 0.1669, 0.5826], ["Si", 0.8317, 0.5001, 0.5823], ["Si", 0.9998, 0.8338, 0.5823], ["Si", 0.0001, 0.3337, 0.5823], ["C", 0.1667, 0.5, 0.5675], ["C", 0.3333, 0.8333, 0.5675], ["C", 0.1667, 1.0, 0.5675], ["C", 0.3333, 0.3333, 0.5675], ["C", 0.5, 0.6667, 0.5675], ["C", 0.5, 0.1667, 0.5675], ["C", 0.6667, 0.5, 0.5675], ["C", 0.8333, 0.8333, 0.5675], ["C", 0.6667, 1.0, 0.5675], ["C", 0.8333, 0.3333, 0.5675], ["C", 0.0, 0.6667, 0.5675], ["C", 0.0, 0.1667, 0.5675], ["Si", 0.1667, 0.5, 0.5232], ["Si", 0.3333, 0.8333, 0.5232], ["Si", 0.1667, 1.0, 0.5232], ["Si", 0.3333, 0.3333, 0.5232], ["Si", 0.5, 0.6667, 0.5232], ["Si", 0.5, 0.1667, 0.5232], ["Si", 0.6667, 0.5, 0.5232], ["Si", 0.8333, 0.8333, 0.5232], ["Si", 0.6667, 1.0, 0.5232], ["Si", 0.8333, 0.3333, 0.5232], ["Si", 0.0, 0.6667, 0.5232], ["Si", 0.0, 0.1667, 0.5232], ["C", 0.1667, 0.6667, 0.5084], ["C", 0.3333, 0.0, 0.5084], ["C", 0.1667, 0.1667, 0.5084], ["C", 0.3333, 0.5, 0.5084], ["C", 0.5, 0.8333, 0.5084], ["C", 0.5, 0.3333, 0.5084], ["C", 0.6667, 0.6667, 0.5084], ["C", 0.8333, 0.0, 0.5084], ["C", 0.6667, 0.1667, 0.5084], ["C", 0.8333, 0.5, 0.5084], ["C", 0.0, 0.8333, 0.5084], ["C", 0.0, 0.3333, 0.5084], ["Si", 0.1667, 0.6667, 0.4643], ["Si", 0.3333, 0.0, 0.4643], ["Si", 0.1667, 0.1667, 0.4643], ["Si", 0.3333, 0.5, 0.4643], ["Si", 0.5, 0.8333, 0.4643], ["Si", 0.5, 0.3333, 0.4643], ["Si", 0.6667, 0.6667, 0.4643], ["Si", 0.8333, 0.0, 0.4643], ["Si", 0.6667, 0.1667, 0.4643], ["Si", 0.8333, 0.5, 0.4643], ["Si", 0.0, 0.8333, 0.4643], ["Si", 0.0, 0.3333, 0.4643], ["C", 1.0, 0.5, 0.4497], ["C", 0.1667, 0.8333, 0.4497], ["C", 0.0, 0.0, 0.4497], ["C", 0.1667, 0.3333, 0.4497], ["C", 0.3333, 0.6667, 0.4497], ["C", 0.3333, 0.1667, 0.4497], ["C", 0.5, 0.5, 0.4497], ["C", 0.6667, 0.8333, 0.4497], ["C", 0.5, 1.0, 0.4497], ["C", 0.6667, 0.3333, 0.4497], ["C", 0.8333, 0.6667, 0.4497], ["C", 0.8333, 0.1667, 0.4497], ["Si", 1.0, 0.5, 0.4054], ["Si", 0.1667, 0.8333, 0.4054], ["Si", 0.0, 0.0, 0.4054], ["Si", 0.1667, 0.3333, 0.4054], ["Si", 0.3333, 0.6667, 0.4054], ["Si", 0.3333, 0.1667, 0.4054], ["Si", 0.5, 0.5, 0.4054], ["Si", 0.6667, 0.8333, 0.4054], ["Si", 0.5, 1.0, 0.4054], ["Si", 0.6667, 0.3333, 0.4054], ["Si", 0.8333, 0.6667, 0.4054], ["Si", 0.8333, 0.1667, 0.4054], ["C", 0.1667, 0.6667, 0.3907], ["C", 0.3333, 0.0, 0.3907], ["C", 0.1667, 0.1667, 0.3907], ["C", 0.3333, 0.5, 0.3907], ["C", 0.5, 0.8333, 0.3907], ["C", 0.5, 0.3333, 0.3907], ["C", 0.6667, 0.6667, 0.3907], ["C", 0.8333, 0.0, 0.3907], ["C", 0.6667, 0.1667, 0.3907], ["C", 0.8333, 0.5, 0.3907], ["C", 0.0, 0.8333, 0.3907], ["C", 0.0, 0.3333, 0.3907], ["H", 0.1667, 0.6667, 0.3656], ["H", 0.3333, 0.0, 0.3656], ["H", 0.1667, 0.1667, 0.3656], ["H", 0.3333, 0.5, 0.3656], ["H", 0.5, 0.8333, 0.3656], ["H", 0.5, 0.3333, 0.3656], ["H", 0.6667, 0.6667, 0.3656], ["H", 0.8333, 0.0, 0.3656], ["H", 0.6667, 0.1667, 0.3656], ["H", 0.8333, 0.5, 0.3656], ["H", 0.0, 0.8333, 0.3656], ["H", 0.0, 0.3333, 0.3656], ["Si", 0.0006, 0.5032, 0.9993], ["Si", 0.1665, 0.8362, 0.9994], ["Si", 0.0043, 0.0023, 0.9989], ["Si", 0.1671, 0.339, 0.9989], ["Si", 0.3328, 0.6678, 0.0001], ["Si", 0.3344, 0.1667, 0.002], ["Si", 0.4986, 0.4985, 0.9999], ["Si", 0.668, 0.8333, 0.0002], ["Si", 0.4988, 0.9969, 0.0003], ["Si", 0.6663, 0.3332, 0.0023], ["Si", 0.8334, 0.668, 0.9999], ["Si", 0.8295, 0.1644, 0.999], ["C", 0.1665, 0.6688, 0.0146], ["C", 0.3339, 0.9988, 0.0153], ["C", 0.1669, 0.1707, 0.0142], ["C", 0.3331, 0.5017, 0.0147], ["C", 0.501, 0.8321, 0.0148], ["C", 0.5002, 0.3339, 0.0157], ["C", 0.6666, 0.6666, 0.0144], ["C", 0.8358, 0.0009, 0.0138], ["C", 0.6649, 0.1645, 0.015], ["C", 0.8343, 0.5019, 0.0147], ["C", 0.0002, 0.8349, 0.0146], ["C", 0.9971, 0.3334, 0.0133], ["Si", 0.1666, 0.6671, 0.0587], ["Si", 0.3333, 0.9993, 0.0591], ["Si", 0.1662, 0.1675, 0.0586], ["Si", 0.3331, 0.5003, 0.0587], ["Si", 0.5, 0.8328, 0.0589], ["Si", 0.4999, 0.3336, 0.0594], ["Si", 0.6667, 0.6669, 0.0587], ["Si", 0.8341, 0.0003, 0.0585], ["Si", 0.6663, 0.1659, 0.059], ["Si", 0.8341, 0.5009, 0.0589], ["Si", 0.0001, 0.8337, 0.0587], ["Si", 0.9994, 0.3333, 0.0582], ["C", 0.1667, 0.5, 0.0735], ["C", 0.3333, 0.8333, 0.0735], ["C", 0.1667, 1.0, 0.0735], ["C", 0.3333, 0.3333, 0.0735], ["C", 0.5, 0.6667, 0.0735], ["C", 0.5, 0.1667, 0.0735], ["C", 0.6667, 0.5, 0.0735], ["C", 0.8333, 0.8333, 0.0735], ["C", 0.6667, 1.0, 0.0735], ["C", 0.8333, 0.3333, 0.0735], ["C", 0.0, 0.6667, 0.0735], ["C", 0.0, 0.1667, 0.0735], ["Si", 0.1667, 0.5, 0.1178], ["Si", 0.3333, 0.8333, 0.1178], ["Si", 0.1667, 1.0, 0.1178], ["Si", 0.3333, 0.3333, 0.1178], ["Si", 0.5, 0.6667, 0.1178], ["Si", 0.5, 0.1667, 0.1178], ["Si", 0.6667, 0.5, 0.1178], ["Si", 0.8333, 0.8333, 0.1178], ["Si", 0.6667, 1.0, 0.1178], ["Si", 0.8333, 0.3333, 0.1178], ["Si", 0.0, 0.6667, 0.1178], ["Si", 0.0, 0.1667, 0.1178], ["C", 0.1667, 0.6667, 0.1325], ["C", 0.3333, 0.0, 0.1325], ["C", 0.1667, 0.1667, 0.1325], ["C", 0.3333, 0.5, 0.1325], ["C", 0.5, 0.8333, 0.1325], ["C", 0.5, 0.3333, 0.1325], ["C", 0.6667, 0.6667, 0.1325], ["C", 0.8333, 0.0, 0.1325], ["C", 0.6667, 0.1667, 0.1325], ["C", 0.8333, 0.5, 0.1325], ["C", 0.0, 0.8333, 0.1325], ["C", 0.0, 0.3333, 0.1325], ["Si", 0.1667, 0.6667, 0.1767], ["Si", 0.3333, 0.0, 0.1767], ["Si", 0.1667, 0.1667, 0.1767], ["Si", 0.3333, 0.5, 0.1767], ["Si", 0.5, 0.8333, 0.1767], ["Si", 0.5, 0.3333, 0.1767], ["Si", 0.6667, 0.6667, 0.1767], ["Si", 0.8333, 0.0, 0.1767], ["Si", 0.6667, 0.1667, 0.1767], ["Si", 0.8333, 0.5, 0.1767], ["Si", 0.0, 0.8333, 0.1767], ["Si", 0.0, 0.3333, 0.1767], ["C", 1.0, 0.5, 0.1913], ["C", 0.1667, 0.8333, 0.1913], ["C", 0.0, 0.0, 0.1913], ["C", 0.1667, 0.3333, 0.1913], ["C", 0.3333, 0.6667, 0.1913], ["C", 0.3333, 0.1667, 0.1913], ["C", 0.5, 0.5, 0.1913], ["C", 0.6667, 0.8333, 0.1913], ["C", 0.5, 1.0, 0.1913], ["C", 0.6667, 0.3333, 0.1913], ["C", 0.8333, 0.6667, 0.1913], ["C", 0.8333, 0.1667, 0.1913], ["Si", 1.0, 0.5, 0.2356], ["Si", 0.1667, 0.8333, 0.2356], ["Si", 0.0, 0.0, 0.2356], ["Si", 0.1667, 0.3333, 0.2356], ["Si", 0.3333, 0.6667, 0.2356], ["Si", 0.3333, 0.1667, 0.2356], ["Si", 0.5, 0.5, 0.2356], ["Si", 0.6667, 0.8333, 0.2356], ["Si", 0.5, 1.0, 0.2356], ["Si", 0.6667, 0.3333, 0.2356], ["Si", 0.8333, 0.6667, 0.2356], ["Si", 0.8333, 0.1667, 0.2356], ["C", 0.1667, 0.6667, 0.2503], ["C", 0.3333, 0.0, 0.2503], ["C", 0.1667, 0.1667, 0.2503], ["C", 0.3333, 0.5, 0.2503], ["C", 0.5, 0.8333, 0.2503], ["C", 0.5, 0.3333, 0.2503], ["C", 0.6667, 0.6667, 0.2503], ["C", 0.8333, 0.0, 0.2503], ["C", 0.6667, 0.1667, 0.2503], ["C", 0.8333, 0.5, 0.2503], ["C", 0.0, 0.8333, 0.2503], ["C", 0.0, 0.3333, 0.2503], ["H", 0.1667, 0.6667, 0.2753], ["H", 0.3333, 0.0, 0.2753], ["H", 0.1667, 0.1667, 0.2753], ["H", 0.3333, 0.5, 0.2753], ["H", 0.5, 0.8333, 0.2753], ["H", 0.5, 0.3333, 0.2753], ["H", 0.6667, 0.6667, 0.2753], ["H", 0.8333, 0.0, 0.2753], ["H", 0.6667, 0.1667, 0.2753], ["H", 0.8333, 0.5, 0.2753], ["H", 0.0, 0.8333, 0.2753], ["H", 0.0, 0.3333, 0.2753], ["O", 0.353, 0.6475, 0.8489], ["O", 0.3231, 0.6715, 0.9615], ["O", 0.5057, 0.2942, 0.739], ["Ti", 0.4925, 0.4376, 0.7635], ["O", 0.8542, 0.1914, 0.8658], ["O", 0.8213, 0.6862, 0.6794], ["O", 0.8852, 0.5204, 0.7352], ["N", 0.1687, 0.847, 0.9587], ["N", 0.6605, 0.3133, 0.6829], ["O", 0.0217, 0.6951, 0.7937], ["Ti", 0.2666, 0.5488, 0.746], ["Ti", 0.5019, 0.1664, 0.7129], ["O", 0.096, 0.1924, 0.7938], ["O", 0.2591, 0.7387, 0.7313], ["Ti", 0.269, 0.1663, 0.8725], ["O", 0.1974, 0.5049, 0.7839], ["Ga", 0.0471, 0.3336, 0.7975], ["Ti", 0.8194, 0.3325, 0.7042], ["O", 0.3554, 0.1992, 0.6805], ["O", 0.485, 0.7173, 0.7354], ["O", 0.5848, 0.1757, 0.8002], ["O", 0.5651, 0.477, 0.8465], ["Ti", 0.5968, 0.3357, 0.8205], ["O", 0.6398, 0.1431, 0.9089], ["Ti", 0.4593, 0.8254, 0.7049], ["Ti", 0.2276, 0.4634, 0.8641], ["O", 0.1746, 0.6743, 0.9152], ["O", 0.6379, 0.6592, 0.907], ["O", 0.2472, 0.3074, 0.8529], ["Ti", 0.788, 0.7919, 0.929], ["O", 0.008, 0.5151, 0.9608], ["O", 0.8636, 0.4798, 0.9059], ["Ti", 0.8861, 0.6584, 0.7673], ["O", 0.8039, 0.1439, 0.9609], ["O", 0.3281, 0.1551, 0.9644], ["Ti", 0.4668, 0.8319, 0.8252], ["O", 0.2153, 0.9815, 0.7831], ["O", 0.522, 0.6097, 0.7922], ["O", 0.0951, 0.4762, 0.7253], ["Ti", 0.9158, 0.374, 0.867], ["O", 0.8444, 0.2, 0.6804], ["Ga", 0.9986, 0.6623, 0.9351], ["O", 0.4859, 0.9869, 0.7413], ["Ti", 0.4759, 0.0336, 0.8764], ["O", 0.909, 0.966, 0.8461], ["Ti", 0.1889, 0.0364, 0.9363], ["O", 0.6172, 0.7796, 0.8484], ["Ti", 0.2954, 0.9037, 0.7543], ["O", 0.037, 0.7886, 0.7362], ["O", 0.335, 0.6853, 0.6783], ["Ti", 0.6621, 0.786, 0.7636], ["O", 0.6584, 0.5982, 0.7417], ["O", 0.6784, 0.8422, 0.9613], ["Ga", 0.3447, 0.364, 0.6988], ["O", 0.0602, 0.4237, 0.8373], ["O", 0.4998, 0.4957, 0.9627], ["Ti", 0.6965, 0.3271, 0.924], ["O", 0.2872, 0.0268, 0.7239], ["O", 0.8041, 0.7657, 0.7898], ["O", 0.9764, 0.5052, 0.6778], ["O", 0.838, 0.6731, 0.9613], ["O", 0.5888, 0.3985, 0.9079], ["Ti", 0.0588, 0.6249, 0.7137], ["Ga", 0.4359, 0.4258, 0.9243], ["Ti", 0.6734, 0.0, 0.9333], ["O", 0.7027, 0.2121, 0.735], ["O", 0.4937, 0.9959, 0.6803], ["O", 0.3333, 0.8252, 0.7946], ["O", 0.171, 0.3667, 0.9608], ["O", 0.3028, 0.2362, 0.9136], ["O", 0.7696, 0.8645, 0.7315], ["O", 0.1812, 0.3391, 0.6789], ["Ti", 0.6654, 0.6491, 0.8226], ["O", 0.0205, 0.0037, 0.6809], ["Ga", 0.5, 0.7016, 0.8866], ["O", 0.0749, 0.4123, 0.8957], ["Ga", 0.1064, 0.9305, 0.7047], ["N", 0.5144, 0.521, 0.6811], ["O", 0.455, 0.1811, 0.861], ["Ti", 0.1864, 0.8491, 0.821], ["N", 0.336, 0.4136, 0.7409], ["O", 0.6014, 0.0011, 0.8491], ["O", 0.491, 0.8567, 0.9068], ["O", 0.3306, 0.9875, 0.9092], ["Ga", 0.7202, 0.5218, 0.8764], ["Ti", 0.9957, 0.8653, 0.8661], ["O", 0.6695, 0.3313, 0.9643], ["O", 0.4957, 0.9748, 0.962], ["Ti", 0.3224, 0.8376, 0.9342], ["Ti", 0.7744, 0.9894, 0.8633], ["O", 0.7534, 0.3861, 0.8516], ["O", 0.0713, 0.7519, 0.8539], ["N", 0.1758, 0.0158, 0.8392], ["N", 0.7828, 0.9508, 0.9068], ["O", 0.3473, 0.8873, 0.8494], ["O", 0.9369, 0.7704, 0.9094], ["O", 0.8577, 0.2305, 0.7868], ["O", 0.4133, 0.2968, 0.7993], ["N", 0.3458, 0.5245, 0.9048], ["Ti", 0.678, 0.117, 0.7745], ["Ti", 0.1895, 0.5072, 0.9318], ["O", 0.1035, 0.0234, 0.8955], ["O", 0.1407, 0.8037, 0.6794], ["O", 0.8123, 0.6932, 0.8548], ["O", 0.6284, 0.8249, 0.6798], ["Ti", 0.2223, 0.1407, 0.8031], ["Ti", 0.6695, 0.6799, 0.7018], ["O", 0.6997, 0.49, 0.7947], ["O", 0.0214, 0.0025, 0.9602], ["O", 0.6238, 0.9184, 0.7888]]}, "structure_after_r2scan": {"lattice_angstrom": [[9.228, 5.328, 0.0], [-9.228, 5.328, 0.0], [0.0, 0.0, 42.754]], "sites_fractional": [["Si", 0.9958, 0.4991, 0.6393], ["Si", 0.161, 0.8259, 0.641], ["Si", 0.005, 0.0002, 0.643], ["Si", 0.1682, 0.3339, 0.6411], ["Si", 0.3324, 0.6662, 0.6395], ["Si", 0.336, 0.1713, 0.6417], ["Si", 0.503, 0.5041, 0.6407], ["Si", 0.6614, 0.8339, 0.6407], ["Si", 0.4989, 0.9992, 0.6409], ["Si", 0.6631, 0.3296, 0.642], ["Si", 0.8307, 0.6688, 0.6405], ["Si", 0.8354, 0.1704, 0.642], ["C", 0.1648, 0.6641, 0.6258], ["C", 0.3305, 0.999, 0.6282], ["C", 0.1675, 0.1665, 0.6266], ["C", 0.3342, 0.5011, 0.6259], ["C", 0.4978, 0.8344, 0.6254], ["C", 0.5009, 0.3349, 0.6262], ["C", 0.6666, 0.6707, 0.6256], ["C", 0.8347, 0.0007, 0.629], ["C", 0.666, 0.1649, 0.6265], ["C", 0.8287, 0.4995, 0.6265], ["C", 0.9993, 0.8327, 0.6263], ["C", 0.0009, 0.3344, 0.6263], ["Si", 0.1662, 0.666, 0.5818], ["Si", 0.3325, 0.0, 0.5828], ["Si", 0.1669, 0.1664, 0.5825], ["Si", 0.3335, 0.5001, 0.5821], ["Si", 0.4999, 0.8336, 0.5817], ["Si", 0.5003, 0.3336, 0.5823], ["Si", 0.6665, 0.6674, 0.5819], ["Si", 0.8338, 0.0001, 0.5831], ["Si", 0.6665, 0.1663, 0.5824], ["Si", 0.8317, 0.4995, 0.5822], ["Si", 0.9998, 0.8334, 0.5823], ["Si", 0.0003, 0.3334, 0.5822], ["C", 0.1667, 0.5, 0.5675], ["C", 0.3333, 0.8333, 0.5675], ["C", 0.1667, 1.0, 0.5675], ["C", 0.3333, 0.3333, 0.5675], ["C", 0.5, 0.6667, 0.5675], ["C", 0.5, 0.1667, 0.5675], ["C", 0.6667, 0.5, 0.5675], ["C", 0.8333, 0.8333, 0.5675], ["C", 0.6667, 1.0, 0.5675], ["C", 0.8333, 0.3333, 0.5675], ["C", 0.0, 0.6667, 0.5675], ["C", 0.0, 0.1667, 0.5675], ["Si", 0.1667, 0.5, 0.5232], ["Si", 0.3333, 0.8333, 0.5232], ["Si", 0.1667, 1.0, 0.5232], ["Si", 0.3333, 0.3333, 0.5232], ["Si", 0.5, 0.6667, 0.5232], ["Si", 0.5, 0.1667, 0.5232], ["Si", 0.6667, 0.5, 0.5232], ["Si", 0.8333, 0.8333, 0.5232], ["Si", 0.6667, 1.0, 0.5232], ["Si", 0.8333, 0.3333, 0.5232], ["Si", 0.0, 0.6667, 0.5232], ["Si", 0.0, 0.1667, 0.5232], ["C", 0.1667, 0.6667, 0.5084], ["C", 0.3333, 0.0, 0.5084], ["C", 0.1667, 0.1667, 0.5084], ["C", 0.3333, 0.5, 0.5084], ["C", 0.5, 0.8333, 0.5084], ["C", 0.5, 0.3333, 0.5084], ["C", 0.6667, 0.6667, 0.5084], ["C", 0.8333, 0.0, 0.5084], ["C", 0.6667, 0.1667, 0.5084], ["C", 0.8333, 0.5, 0.5084], ["C", 0.0, 0.8333, 0.5084], ["C", 0.0, 0.3333, 0.5084], ["Si", 0.1667, 0.6667, 0.4643], ["Si", 0.3333, 0.0, 0.4643], ["Si", 0.1667, 0.1667, 0.4643], ["Si", 0.3333, 0.5, 0.4643], ["Si", 0.5, 0.8333, 0.4643], ["Si", 0.5, 0.3333, 0.4643], ["Si", 0.6667, 0.6667, 0.4643], ["Si", 0.8333, 0.0, 0.4643], ["Si", 0.6667, 0.1667, 0.4643], ["Si", 0.8333, 0.5, 0.4643], ["Si", 0.0, 0.8333, 0.4643], ["Si", 0.0, 0.3333, 0.4643], ["C", 1.0, 0.5, 0.4497], ["C", 0.1667, 0.8333, 0.4497], ["C", 0.0, 0.0, 0.4497], ["C", 0.1667, 0.3333, 0.4497], ["C", 0.3333, 0.6667, 0.4497], ["C", 0.3333, 0.1667, 0.4497], ["C", 0.5, 0.5, 0.4497], ["C", 0.6667, 0.8333, 0.4497], ["C", 0.5, 1.0, 0.4497], ["C", 0.6667, 0.3333, 0.4497], ["C", 0.8333, 0.6667, 0.4497], ["C", 0.8333, 0.1667, 0.4497], ["Si", 1.0, 0.5, 0.4054], ["Si", 0.1667, 0.8333, 0.4054], ["Si", 0.0, 0.0, 0.4054], ["Si", 0.1667, 0.3333, 0.4054], ["Si", 0.3333, 0.6667, 0.4054], ["Si", 0.3333, 0.1667, 0.4054], ["Si", 0.5, 0.5, 0.4054], ["Si", 0.6667, 0.8333, 0.4054], ["Si", 0.5, 1.0, 0.4054], ["Si", 0.6667, 0.3333, 0.4054], ["Si", 0.8333, 0.6667, 0.4054], ["Si", 0.8333, 0.1667, 0.4054], ["C", 0.1667, 0.6667, 0.3907], ["C", 0.3333, 0.0, 0.3907], ["C", 0.1667, 0.1667, 0.3907], ["C", 0.3333, 0.5, 0.3907], ["C", 0.5, 0.8333, 0.3907], ["C", 0.5, 0.3333, 0.3907], ["C", 0.6667, 0.6667, 0.3907], ["C", 0.8333, 0.0, 0.3907], ["C", 0.6667, 0.1667, 0.3907], ["C", 0.8333, 0.5, 0.3907], ["C", 0.0, 0.8333, 0.3907], ["C", 0.0, 0.3333, 0.3907], ["H", 0.1667, 0.6667, 0.3656], ["H", 0.3333, 0.0, 0.3656], ["H", 0.1667, 0.1667, 0.3656], ["H", 0.3333, 0.5, 0.3656], ["H", 0.5, 0.8333, 0.3656], ["H", 0.5, 0.3333, 0.3656], ["H", 0.6667, 0.6667, 0.3656], ["H", 0.8333, 0.0, 0.3656], ["H", 0.6667, 0.1667, 0.3656], ["H", 0.8333, 0.5, 0.3656], ["H", 0.0, 0.8333, 0.3656], ["H", 0.0, 0.3333, 0.3656], ["Si", 0.9997, 0.5015, 0.9992], ["Si", 0.1675, 0.8353, 0.9997], ["Si", 0.0049, 0.0009, 0.9992], ["Si", 0.1669, 0.3372, 0.9989], ["Si", 0.333, 0.6655, 0.0001], ["Si", 0.3353, 0.1658, 0.0019], ["Si", 0.4986, 0.4962, 0.9996], ["Si", 0.6681, 0.8313, 0.0004], ["Si", 0.4996, 0.9956, 0.0003], ["Si", 0.6667, 0.3321, 0.0021], ["Si", 0.8331, 0.6666, 0.0004], ["Si", 0.8299, 0.1631, 0.9991], ["C", 0.1667, 0.6671, 0.0144], ["C", 0.3348, 0.9983, 0.0152], ["C", 0.1677, 0.1697, 0.0141], ["C", 0.3335, 0.4999, 0.0144], ["C", 0.5011, 0.8307, 0.0147], ["C", 0.5007, 0.3326, 0.0155], ["C", 0.6658, 0.6646, 0.0143], ["C", 0.836, 0.9996, 0.0137], ["C", 0.6654, 0.1636, 0.0148], ["C", 0.8341, 0.5005, 0.0148], ["C", 0.0006, 0.8337, 0.0147], ["C", 0.9972, 0.3321, 0.0131], ["Si", 0.1665, 0.6668, 0.0586], ["Si", 0.3336, 0.9992, 0.0591], ["Si", 0.1664, 0.1675, 0.0586], ["Si", 0.3333, 0.4999, 0.0586], ["Si", 0.5, 0.8324, 0.0589], ["Si", 0.5, 0.3333, 0.0593], ["Si", 0.6663, 0.6663, 0.0587], ["Si", 0.8342, 0.0001, 0.0585], ["Si", 0.6662, 0.1657, 0.0589], ["Si", 0.8339, 0.5005, 0.0589], ["Si", 0.0002, 0.8335, 0.0587], ["Si", 0.9992, 0.333, 0.0582], ["C", 0.1667, 0.5, 0.0735], ["C", 0.3333, 0.8333, 0.0735], ["C", 0.1667, 1.0, 0.0735], ["C", 0.3333, 0.3333, 0.0735], ["C", 0.5, 0.6667, 0.0735], ["C", 0.5, 0.1667, 0.0735], ["C", 0.6667, 0.5, 0.0735], ["C", 0.8333, 0.8333, 0.0735], ["C", 0.6667, 1.0, 0.0735], ["C", 0.8333, 0.3333, 0.0735], ["C", 0.0, 0.6667, 0.0735], ["C", 0.0, 0.1667, 0.0735], ["Si", 0.1667, 0.5, 0.1178], ["Si", 0.3333, 0.8333, 0.1178], ["Si", 0.1667, 1.0, 0.1178], ["Si", 0.3333, 0.3333, 0.1178], ["Si", 0.5, 0.6667, 0.1178], ["Si", 0.5, 0.1667, 0.1178], ["Si", 0.6667, 0.5, 0.1178], ["Si", 0.8333, 0.8333, 0.1178], ["Si", 0.6667, 1.0, 0.1178], ["Si", 0.8333, 0.3333, 0.1178], ["Si", 0.0, 0.6667, 0.1178], ["Si", 0.0, 0.1667, 0.1178], ["C", 0.1667, 0.6667, 0.1325], ["C", 0.3333, 0.0, 0.1325], ["C", 0.1667, 0.1667, 0.1325], ["C", 0.3333, 0.5, 0.1325], ["C", 0.5, 0.8333, 0.1325], ["C", 0.5, 0.3333, 0.1325], ["C", 0.6667, 0.6667, 0.1325], ["C", 0.8333, 0.0, 0.1325], ["C", 0.6667, 0.1667, 0.1325], ["C", 0.8333, 0.5, 0.1325], ["C", 0.0, 0.8333, 0.1325], ["C", 0.0, 0.3333, 0.1325], ["Si", 0.1667, 0.6667, 0.1767], ["Si", 0.3333, 0.0, 0.1767], ["Si", 0.1667, 0.1667, 0.1767], ["Si", 0.3333, 0.5, 0.1767], ["Si", 0.5, 0.8333, 0.1767], ["Si", 0.5, 0.3333, 0.1767], ["Si", 0.6667, 0.6667, 0.1767], ["Si", 0.8333, 0.0, 0.1767], ["Si", 0.6667, 0.1667, 0.1767], ["Si", 0.8333, 0.5, 0.1767], ["Si", 0.0, 0.8333, 0.1767], ["Si", 0.0, 0.3333, 0.1767], ["C", 1.0, 0.5, 0.1913], ["C", 0.1667, 0.8333, 0.1913], ["C", 0.0, 0.0, 0.1913], ["C", 0.1667, 0.3333, 0.1913], ["C", 0.3333, 0.6667, 0.1913], ["C", 0.3333, 0.1667, 0.1913], ["C", 0.5, 0.5, 0.1913], ["C", 0.6667, 0.8333, 0.1913], ["C", 0.5, 1.0, 0.1913], ["C", 0.6667, 0.3333, 0.1913], ["C", 0.8333, 0.6667, 0.1913], ["C", 0.8333, 0.1667, 0.1913], ["Si", 1.0, 0.5, 0.2356], ["Si", 0.1667, 0.8333, 0.2356], ["Si", 0.0, 0.0, 0.2356], ["Si", 0.1667, 0.3333, 0.2356], ["Si", 0.3333, 0.6667, 0.2356], ["Si", 0.3333, 0.1667, 0.2356], ["Si", 0.5, 0.5, 0.2356], ["Si", 0.6667, 0.8333, 0.2356], ["Si", 0.5, 1.0, 0.2356], ["Si", 0.6667, 0.3333, 0.2356], ["Si", 0.8333, 0.6667, 0.2356], ["Si", 0.8333, 0.1667, 0.2356], ["C", 0.1667, 0.6667, 0.2503], ["C", 0.3333, 0.0, 0.2503], ["C", 0.1667, 0.1667, 0.2503], ["C", 0.3333, 0.5, 0.2503], ["C", 0.5, 0.8333, 0.2503], ["C", 0.5, 0.3333, 0.2503], ["C", 0.6667, 0.6667, 0.2503], ["C", 0.8333, 0.0, 0.2503], ["C", 0.6667, 0.1667, 0.2503], ["C", 0.8333, 0.5, 0.2503], ["C", 0.0, 0.8333, 0.2503], ["C", 0.0, 0.3333, 0.2503], ["H", 0.1667, 0.6667, 0.2753], ["H", 0.3333, 0.0, 0.2753], ["H", 0.1667, 0.1667, 0.2753], ["H", 0.3333, 0.5, 0.2753], ["H", 0.5, 0.8333, 0.2753], ["H", 0.5, 0.3333, 0.2753], ["H", 0.6667, 0.6667, 0.2753], ["H", 0.8333, 0.0, 0.2753], ["H", 0.6667, 0.1667, 0.2753], ["H", 0.8333, 0.5, 0.2753], ["H", 0.0, 0.8333, 0.2753], ["H", 0.0, 0.3333, 0.2753], ["O", 0.3542, 0.6336, 0.8489], ["O", 0.3238, 0.6671, 0.9613], ["O", 0.503, 0.2808, 0.7387], ["Ti", 0.4893, 0.4224, 0.7628], ["O", 0.862, 0.1756, 0.865], ["O", 0.8201, 0.6802, 0.6789], ["O", 0.8857, 0.506, 0.7351], ["N", 0.1712, 0.8461, 0.9587], ["N", 0.6591, 0.3062, 0.6824], ["O", 0.0218, 0.6837, 0.7931], ["Ti", 0.2655, 0.5388, 0.7453], ["Ti", 0.5029, 0.1578, 0.7115], ["O", 0.0966, 0.1761, 0.7934], ["O", 0.2545, 0.7298, 0.7315], ["Ti", 0.2723, 0.1521, 0.8726], ["O", 0.1945, 0.4894, 0.7829], ["Ga", 0.0473, 0.3167, 0.7966], ["Ti", 0.818, 0.3239, 0.7038], ["O", 0.3565, 0.1923, 0.6805], ["O", 0.4816, 0.705, 0.7353], ["O", 0.5802, 0.1524, 0.7985], ["O", 0.5723, 0.4608, 0.8442], ["Ti", 0.601, 0.321, 0.8174], ["O", 0.6439, 0.1338, 0.9083], ["Ti", 0.4689, 0.8187, 0.7039], ["Ti", 0.2278, 0.4478, 0.8641], ["O", 0.1762, 0.6692, 0.9155], ["O", 0.6324, 0.6504, 0.9076], ["O", 0.2503, 0.2941, 0.8531], ["Ti", 0.784, 0.7802, 0.929], ["O", 0.0041, 0.5123, 0.9604], ["O", 0.8606, 0.4547, 0.9024], ["Ti", 0.8813, 0.6395, 0.7671], ["O", 0.8059, 0.1422, 0.9607], ["O", 0.3322, 0.1547, 0.9641], ["Ti", 0.4659, 0.819, 0.8252], ["O", 0.2191, 0.9681, 0.7828], ["O", 0.5227, 0.59, 0.7923], ["O", 0.0984, 0.4695, 0.7239], ["Ti", 0.9179, 0.3573, 0.8659], ["O", 0.8448, 0.1949, 0.6798], ["Ga", 0.0088, 0.6704, 0.9375], ["O", 0.4923, 0.9727, 0.7405], ["Ti", 0.4789, 0.0221, 0.8763], ["O", 0.9079, 0.9441, 0.8468], ["Ti", 0.1901, 0.0318, 0.9373], ["O", 0.6182, 0.7645, 0.849], ["Ti", 0.3057, 0.8953, 0.7544], ["O", 0.0211, 0.7726, 0.7349], ["O", 0.3365, 0.6815, 0.6781], ["Ti", 0.6592, 0.77, 0.764], ["O", 0.6568, 0.5856, 0.741], ["O", 0.678, 0.8377, 0.9613], ["Ga", 0.3428, 0.3557, 0.6981], ["O", 0.0632, 0.407, 0.8364], ["O", 0.4995, 0.4902, 0.9623], ["Ti", 0.6999, 0.3164, 0.924], ["O", 0.2882, 0.0111, 0.7234], ["O", 0.7996, 0.748, 0.79], ["O", 0.9745, 0.4992, 0.6776], ["O", 0.8389, 0.672, 0.9619], ["O", 0.5935, 0.3892, 0.9066], ["Ti", 0.058, 0.6182, 0.7133], ["Ga", 0.4427, 0.4192, 0.9237], ["Ti", 0.6771, 0.9942, 0.9345], ["O", 0.7016, 0.2009, 0.7341], ["O", 0.4952, 0.9895, 0.68], ["O", 0.333, 0.8084, 0.7944], ["O", 0.1685, 0.3614, 0.9606], ["O", 0.3051, 0.2295, 0.9127], ["O", 0.7639, 0.8532, 0.7318], ["O", 0.1811, 0.3347, 0.6785], ["Ti", 0.6648, 0.6405, 0.8238], ["O", 0.023, 0.9981, 0.6809], ["Ga", 0.4955, 0.69, 0.8871], ["O", 0.0774, 0.4036, 0.8951], ["Ga", 0.1042, 0.9206, 0.705], ["N", 0.5128, 0.5145, 0.6808], ["O", 0.4569, 0.1677, 0.8604], ["Ti", 0.1849, 0.8326, 0.8206], ["N", 0.3344, 0.4017, 0.7403], ["O", 0.604, 0.9859, 0.8496], ["O", 0.491, 0.8468, 0.9072], ["O", 0.337, 0.9807, 0.909], ["Ga", 0.7276, 0.4979, 0.874], ["Ti", 0.998, 0.8488, 0.8665], ["O", 0.6707, 0.3296, 0.964], ["O", 0.4977, 0.9722, 0.9618], ["Ti", 0.3284, 0.8317, 0.9339], ["Ti", 0.7772, 0.9752, 0.8638], ["O", 0.7581, 0.3665, 0.8478], ["O", 0.0738, 0.7357, 0.8539], ["N", 0.1755, 1.0, 0.8389], ["N", 0.785, 0.9429, 0.9075], ["O", 0.3503, 0.8776, 0.8485], ["O", 0.9313, 0.7527, 0.9093], ["O", 0.8581, 0.2138, 0.7855], ["O", 0.4142, 0.2808, 0.7984], ["N", 0.3441, 0.5127, 0.905], ["Ti", 0.6782, 0.1003, 0.7732], ["Ti", 0.1899, 0.5, 0.9316], ["O", 0.1092, 0.0076, 0.8958], ["O", 0.1389, 0.7965, 0.6792], ["O", 0.8146, 0.674, 0.8547], ["O", 0.6293, 0.8184, 0.6796], ["Ti", 0.2236, 0.1247, 0.8029], ["Ti", 0.6688, 0.6683, 0.7017], ["O", 0.7048, 0.4654, 0.7908], ["O", 0.0255, 0.0018, 0.9604], ["O", 0.6214, 0.9013, 0.7892]]}, "definitions": "The barrier for holes is the channel's valence edge less the insulator's, and that for electrons is the insulator's conduction edge less the channel's. By our own rule, the glass's valence edge passes over one filled level for every 20 anions, which in oxides usually puts it 0.2 to 0.7 eV under the highest, and with nitrogen can put it further. Its conduction edge passes over up to as many empty levels that are spread over fewer than ten atoms.", "run_times": ["r²SCAN and HSE06 on the channel's crystal (8 atoms): 8 s on 16 vCPUs (Intel Xeon).", "melt, quench and vibrations of the glass with PET-MAD, 6 runs (112 atoms): 2,235 to 2,760 s each on 4 vCPUs (AMD EPYC).", "r²SCAN relaxation of the glass in the DFT code, 6 runs (112 atoms): 263 to 817 s each on 16 vCPUs (Intel Xeon).", "levels of the glass in the DFT code, once with HSE06 and twice with dielectric-dependent PBE0, 6 runs (112 atoms): 540 to 1,491 s each on 16 vCPUs (Intel Xeon).", "melt and quench of the insulator on the channel with PET-MAD, 10 runs (278 atoms): 1,010 to 2,592 s each on 16 vCPUs (AMD EPYC).", "r²SCAN relaxation of the stack in the DFT code, 10 runs (374 atoms): 169 to 728 s each on 16 vCPUs (Intel Xeon)."]}